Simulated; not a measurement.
{"formula": "SiC", "space_group": "P6_3mc", "property": "point defect", "of": {"defect": "Al on Si's site"}, "method": {"name": "HSE06 supercell at one k-point, with the atoms relaxed from where r²SCAN left them after a search in PBEsol, and corrected for its size, with r²SCAN's changes of energy in a larger supercell of 156 atoms", "program": "VASP 6.6.1, with our DFT code for the band gap and the permittivities, and pydefect 0.10.1 for the correction", "known_error": "Only two deep acceptors' levels were checked, which were 0.06 and 0.13 eV deeper than measured; those tests had no larger supercell and no relaxation in the hybrid."}, "notes": ["Charges from +1 to −1 were calculated, in a supercell of 64 atoms whose images lie 9.6 Å apart. There, at one mean-value k-point, away from Γ, VASP relaxed eight defect structures with PBEsol, and then, with r²SCAN, the best at each charge that the defect held. A relaxation stops, often at its first step in the second functional, once it is predicted to gain under 4 meV more in the first or 8 meV in the second, and that gain is counted. One that runs out of steps may have up to 50 meV left. The size correction (after Kumagai and Oba) uses a static permittivity of 9.6 to 10.7 by axis.", "Only the nearest neighbours are listed, so longer bonds may be left out.", "The remaining notes are on the crystal's structure and ground state.", "The gap in r²SCAN is typically 20 to 30% too narrow, by our tests."], "caution": "Some of these results are doubtful; see the notes after them.", "structure": {"cell": {"a": 3.075, "c": 5.048}, "sites": [["Si", "2b", "1/3", "2/3", 0], ["C", "2b", "1/3", "2/3", 0.3758]], "relaxed_in": "r²SCAN", "starting_structure": "a measured one from the Crystallography Open Database"}, "values": {"host_band_gap_eV": 3.16, "stable_charges": [0, -1], "transition_levels": [{"charges": "0/-1", "above_valence_band_eV": 0.16, "below_conduction_band_eV": 3.0, "kind": "shallow acceptor"}]}, "measured": ["Measured on SiC (phase not stated, 4-layer polytype): defect level above the valence band 200 meV, or 0.2 eV (for Al, acceptor, approximate, same for the 3C, 4H and 6H polytypes, Hall effect).", "Measured on SiC (phase not stated): defect level above the valence band 0.25 eV (for Al, acceptor).", "Measured on SiC (6H, P63mc): defect level above the valence band 0.249 eV (for Al, acceptor, one of several levels listed).", "Measured on SiC (6H, P63mc): defect level above the valence band 0.23 eV (for Al, acceptor).", "Measured on SiC (4H, P63mc): defect level above the valence band 201 meV (for Al, acceptor, cubic Si site)."], "ground_state": {"method": "r²SCAN", "program": "our DFT code", "energy_above_hull_meV_per_atom": 0, "magnetic_order": "none"}, "notes_on_the_results": {"notes": ["VASP then relaxed the perfect cell and two of the defect's structures in HSE06, on the same lattice. The perfect cell's atoms hardly moved. The valence-band top is the perfect cell's highest level, moved by r²SCAN's step from its k-point to the true top, and the gap of 3.2 eV is HSE06's by our DFT code.", "With r²SCAN, VASP also relaxed the states that are stable or nearly so in a larger supercell, of 156 atoms whose images lie 12.2 Å apart, and corrected them likewise. That changed their energies by +0.01 eV at −1. HSE06 wasn't run in that cell, and its energies at those charges are given the same changes.", "As the Fermi level rises through the gap, the defect's charge goes from 0 to −1. (0/−1) is shallow: no deeper state of its hole was found, and a hydrogen-like model with a calculated band mass of 1.1 free-electron masses binds it by roughly 0.16 eV. No positive state was found to be stable in the gap.", "Counting from the valence-band top, the study from r²SCAN's energies, in the same gap, has (0/−1) shallow, about 0.16 eV from the valence-band top by a hydrogen-like model.", "At a charge of −1, it has 4 C at 1.98 Å, where Si had 4 C at 1.89 Å.", "In HSE06 some of the charge is in a band at a charge of 0, so that state is left out.", "The defect's own relaxation in HSE06 gained 0.00 eV at −1.", "These further numbers aren't settled. A state at a charge of 0 isn't counted, since some of the charge is in a band. If it is counted, then by HSE06's own states, at 0 and −1, (0/−1) lies 0.30 eV above the valence-band top. The energy of so spread a hole depends on the cell. At its one k-point, the perfect crystal's highest filled level lies 0.21 eV below the valence-band top, and the hole gains up to 0.20 eV by exchange with itself.", "A shallow level's depth isn't the hybrid's own, since the model takes its mass and permittivity from the study in r²SCAN. HSE06 often makes so wide a gap too narrow, by a few tenths of an eV or, in the widest, by over 2 eV, so levels may lie further from one edge or both than is given, and one just inside the true gap may be missed.", "Another form of this crystal is 4 meV per atom lower, so this one may be unstable to a distortion that this supercell can't hold.", "The remaining notes are on the crystal's structure and ground state.", "Another structure of this formula is level with the crystal within the error of its estimate. The estimate rests on a stored DFT result in VASP's r²SCAN, shifted by a fit to the scale of our DFT code's r²SCAN. Only the shift depends on a structure that a learned potential relaxed."]}, "run_times": {"this_property": ["Our DFT code, r²SCAN single point (4 atoms, 320 k-points): 3 s on 4 vCPUs (AMD EPYC).", "Our DFT code, HSE06 single point with band energies (4 atoms, 320 k-points, bands at 1 k-point): 7 s on 16 vCPUs (AMD EPYC).", "Our DFT code, r²SCAN single point with band energies (4 atoms, 600 k-points, bands at 4 k-points): 3 s on 4 vCPUs (AMD EPYC).", "Our DFT code, r²SCAN DFPT Γ-point phonons, permittivity and Born charges with their ground state (4 atoms, 320 k-points, 320-point k-mesh for the density and further k-points of its own for the field's response): 12 s on 4 vCPUs (AMD EPYC).", "pydefect, finite-size charge corrections, 10 runs: 1 to 3 s each on 4 vCPUs (AMD EPYC), summing to 22 s.", "Its runs, timed or not, include those on the perfect crystal, and the semilocal search for the defect's structures."]}}